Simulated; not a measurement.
{"formula": "Sr2GaSi3", "space_group": "Pmm2", "property": "plasma frequency and Fermi velocity", "method": {"name": "r²SCAN", "program": "The DFT code and BoltzTraP2 26.3.1", "known_error": "In our tests on 28 metals, its plasma frequencies missed the measured ones by 13% in the median and were mostly too high, most of all in the magnets Fe and FeSn, at 1.7 and 2.6 times the measured."}, "notes": ["BoltzTraP2 interpolated the bands from 260 irreducible k-points. The sums over the Fermi surface are at 300 K, without spin–orbit coupling. The plasma frequency is Drude's, unscreened. All electrons are taken to have one mean free path λ, which isn't calculated. Correlations that make electrons heavier are left out."], "structure": {"cell": {"a": 4.189, "b": 4.713, "c": 7.067}, "sites": [["Sr", "1a", 0, 0, 0], ["Sr", "1c", 0.5, 0, 0.4885], ["Ga", "1b", 0, 0.5, 0.6628], ["Si", "1b", 0, 0.5, 0.3208], ["Si", "1d", 0.5, 0.5, 0.1636], ["Si", "1d", 0.5, 0.5, 0.8304]], "relaxed_in": "r²SCAN", "starting_structure": "a calculated one from the Alexandria database"}, "values": {"plasma_frequency_eV": 4.25, "rms_fermi_velocity_1e5_m_per_s": 6.41, "resistivity_times_mean_free_path_1e-16_ohm_m2": 18.6, "lowest_plasma_frequency_eV": 2.82, "highest_plasma_frequency_eV": 5.46, "resistivity_times_mean_free_path_along_best_axis_1e-16_ohm_m2": 12.2, "resistivity_times_mean_free_path_along_worst_axis_1e-16_ohm_m2": 34.6}, "ground_state": {"method": "r²SCAN", "program": "dft", "energy_above_hull_meV_per_atom": 26, "magnetic_order": "none"}, "notes_on_the_results": {"notes": ["The plasma frequency is 5.46 eV along a, 4.06 along c and 2.82 along b, with a root mean square of 4.25. On their own k-mesh, these sums have 0.39 states per eV and atom at the Fermi level.", "The resistivity times λ is 12.2 × 10⁻¹⁶ Ω m² along a, 19.7 along c and 34.6 along b, with a harmonic mean of 18.6."]}, "run_times": {"this_property": ["r²SCAN single point with band energies (6 atoms, 336 k-points, bands at 105 k-points): 18 s on 4 vCPUs (AMD EPYC).", "r²SCAN single point with band energies, 2 runs (6 atoms, 336 k-points): 7 s (bands at 260 k-points) and 10 s (bands at 320 k-points) on 16 vCPUs (AMD EPYC).", "BoltzTraP2, band interpolation and Boltzmann transport, 2 runs (6 atoms, 4 bands): 6 s (105 irreducible k-points) and 8 s (260 irreducible k-points) on 4 vCPUs (AMD EPYC).", "Together these used 6.7 vCPU-minutes."]}}